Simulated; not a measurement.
{"formula": "HgZn3S4", "space_group": "P-43m", "property": "band gap under pressure", "method": {"name": "r²SCAN, from cells of slightly less and more volume with the shape and atoms relaxed, at 0 K", "program": "dft", "known_error": "In our tests of r²SCAN on nine mostly stiff crystals without moments, the gap's dE/d ln V was on average 1.0 eV from the measured one and its dE/dP 7 meV per GPa, though a soft crystal's error per GPa can be many times that."}, "notes": ["The slopes leave out spin–orbit coupling, which can change them.", "The remaining notes are on the crystal's structure and ground state.", "The gap in r²SCAN is typically 20 to 30% too narrow, by our tests."], "structure": {"cell": {"a": 5.52}, "sites": [["Hg", "1a", 0, 0, 0], ["Zn", "3c", 0, 0.5, 0.5], ["S", "4e", 0.2644, 0.2644, 0.2644]], "relaxed_in": "r²SCAN", "starting_structure": "a calculated one from the Alexandria database"}, "values": {"gap_slope_with_pressure_meV_per_GPa": 46.3, "gap_slope_with_log_volume_eV": -3.39, "least_direct_gap_slope_with_log_volume_eV": -3.39, "hydrostatic_bulk_modulus_GPa": 73.2}, "ground_state": {"method": "r²SCAN", "program": "dft", "energy_above_hull_meV_per_atom": 25, "band_gap_eV": 1.73, "band_gap_with_spin_orbit_eV": 1.72, "magnetic_order": "none"}, "notes_on_the_results": {"notes": ["With 2% less and more volume (steps of 0.02 in ln V), and the shape and atoms relaxed, the pressure changes by +1.53 and −1.40 GPa, which is a bulk modulus of 73.2 GPa.", "The r²SCAN gap changes by +68 meV when squeezed and by −68 meV when stretched, so dE/d ln V is −3.39 eV and dE/dP is 46.3 meV per GPa.", "The gap stays direct, so the least direct gap has nearly the same slope."]}, "run_times": {"this_property": ["r²SCAN relaxation in a fixed cell, 3 runs (8 atoms, 256 k-points, 2 steps): 10 to 16 s each on 4 vCPUs (AMD EPYC), summing to 37 s.", "r²SCAN single point with band energies, 3 runs (8 atoms, 54 k-points, bands at 18 k-points): 6 s each on 4 vCPUs (AMD EPYC), summing to 18 s.", "Together these used 3.7 vCPU-minutes."]}}